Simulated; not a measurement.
{"formula": "NiAuGe2", "space_group": "P-3m1", "property": "Mössbauer parameters", "of": {"nucleus": "197Au"}, "method": {"name": "r²SCAN", "program": "dft", "known_error": "Those of linear gold(I) were 11 to 38% too small, and those of square-planar gold(III) up to 1.9 mm/s off, most of all where the measured one is near zero."}, "notes": ["Spin–orbit coupling is left out, which can move the gradients at and beside Au. In our tests it moved some heavy elements' by next to nothing, and Bi's in Bi₂Se₃ by over half.", "The line was fitted to shifts from −1.47 to +2.45 mm/s, so one outside that range may be further off."], "structure": {"cell": {"a": 3.788, "c": 5.214}, "sites": [["Ni", "1a", 0, 0, 0], ["Au", "1b", 0, 0, 0.5], ["Ge", "2d", "1/3", "2/3", 0.1943]], "relaxed_in": "r²SCAN", "starting_structure": "a calculated one, made by putting other elements into a structure from the Materials Project or the Crystallography Open Database and relaxing it with the learned potential PET-OMat"}, "values": {"sites": {"Au": {"isomer_shift_mm_per_s": null, "quadrupole_splitting_mm_per_s": -2.63, "Vzz_1e21_V_per_m2": -24.8, "asymmetry": 0, "Vzz_axis": "along c (towards a neighbouring Ni)"}}}, "ground_state": {"method": "r²SCAN", "program": "dft", "energy_above_hull_meV_per_atom": 42, "magnetic_order": "none"}, "notes_on_the_results": {"notes": ["The parameters are for atoms at rest. Velocities are for the γ ray of 77.3 keV. The splitting has the sign of eQVzz, for the ground level's tabulated quadrupole moment Q of +547 mb (Stone, IAEA, INDC(NDS)-0833, 2021).", "At Au the isomer shift comes out as +2.59 mm/s.", "By Löwdin's projections in the DFT code, Au's d orbitals hold 9.54 electrons, and dxy + dx²−y² − (dxz + dyz)/2 − dz² is +0.04, with z along the axis of Vzz. These counts move charge from anions to cations, so they compare only between sites with like neighbours, and to about 0.03 electron. A positive imbalance makes Vzz more positive, but uneven p orbitals, which aren't counted, often outweigh it.", "The isomer shift is against a source in Pt, from the density at the nucleus by a straight line that is fitted to the measured shifts of 12 sites. It misses those by nearly a fifth of their range, so the shift isn't given as a value."]}, "run_times": {"this_property": ["r²SCAN single point with electric field gradients (4 atoms, 18,432 k-points): 1.8 min on 4 vCPUs (Intel Xeon).", "r²SCAN single point with electric field gradients on a coarser k-mesh as a check (4 atoms, 7,744 k-points): 28 s on 4 vCPUs (Intel Xeon).", "r²SCAN single point (4 atoms, 3,900 k-points): 24 s on 4 vCPUs (AMD EPYC).", "Together these used 11 vCPU-minutes."]}}